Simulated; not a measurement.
{"formula": "Mn3Ti3Te2O16", "space_group": "Cm", "property": "band gap", "method": {"name": "HSE06, without phonons or spin–orbit coupling, but for the values that name the coupling", "program": "dft", "known_error": "In our tests on 44 magnetic insulators of 3d metals, HSE06 missed the measured gap, mostly an edge of absorption, by 0.7 eV on average, and was usually too wide."}, "notes": ["The least direct gap is taken within one spin.", "That is with the moments along c, and is only an estimate, since a magnet's band edges may be other states in the two methods.", "Coordinates of k are in the reciprocal axes of the conventional cell.", "The remaining notes are on the crystal's structure and ground state.", "r²SCAN+U can choose the wrong magnetic order, or give one to a crystal that really has none."], "caution": "The crystal's structure or ground state is in some doubt; see the notes after the results.", "values": {"band_gap_eV": 1.71, "gap_type": "indirect", "valence_top_at": "zone-boundary point k = (0.5, 0.5, −0.5)", "conduction_bottom_at": "Γ", "least_direct_gap_eV": 1.78, "least_direct_gap_at": "zone-boundary point k = (0.5, 0.5, −0.5)", "band_gap_with_spin_orbit_eV": 1.71, "sizes_of_the_largest_moments_within_atomic_spheres_μB": {"Mn": 4.12}}, "structure": {"cell": {"a": 10.708, "b": 5.922, "c": 9.16, "beta": 92.87}, "sites": [["Mn", "2a", 0, 0, 0], ["Mn", "4b", 0.0776, 0.2544, 0.4951], ["Ti", "2a", 0.3291, 0, 0.5078], ["Ti", "4b", 0.2554, 0.2511, -0.0019], ["Te", "2a", 0.5016, 0, 0.7784], ["Te", "2a", 0.835, 0, 0.2799], ["O", "2a", -0.0052, 0, 0.3863], ["O", "2a", 0.1651, 0, 0.5818], ["O", "2a", 0.1813, 0, 0.0856], ["O", "2a", 0.3525, 0, 0.9006], ["O", "2a", 0.4906, 0, 0.4034], ["O", "2a", 0.6328, 0, 0.6325], ["O", "2a", 0.6935, 0, 0.1349], ["O", "2a", 0.8156, 0, 0.8937], ["O", "4b", 0.0848, 0.2693, 0.8887], ["O", "4b", 0.2649, 0.2675, 0.3955], ["O", "4b", 0.3941, 0.2787, 0.1442], ["O", "4b", 0.4166, 0.2104, 0.646]], "relaxed_in": "r²SCAN+U (U = 1.7 eV on Mn and 1.4 eV on Ti)", "starting_structure": "a calculated one from the Materials Project"}, "ground_state": {"method": "r²SCAN+U", "program": "dft", "energy_above_hull_meV_per_atom": 110, "band_gap_eV": 0.61, "band_gap_with_spin_orbit_eV": 0.61, "magnetic_order": "ferrimagnetic", "kind_of_order_is_decided_in_this_method": false}, "notes_on_the_results": {"notes": ["Both edges belong to the majority spin.", "Spin–orbit coupling doesn't change the gap in r²SCAN+U on this structure, and so is taken not to change HSE06's.", "The remaining notes are on the crystal's structure and ground state.", "The magnetic order is undecided, since most of the net moment is that of Mn spins, alone or in chains or layers, on which the other spins' couplings largely cancel, and no order was obtained that differs only in that these alternate."]}, "run_times": {"this_property": ["HSE06 single point with band energies (24 atoms, 32 k-points, bands at 5 k-points, spin-polarised): 2.3 min on 16 vCPUs (AMD EPYC)."]}}